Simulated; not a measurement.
{"property": "formation energy and charge levels of a defect in a 2D semiconductor or insulator", "host": "monolayer PtSe₂ (1T)", "formula": "PtSe2", "defect": "Pd on a site of Pt", "symbol": "Pd_Pt", "series": ["Atoms on a site of Pt, in monolayer PtSe₂, with what is put in changing", "Monolayers with Pd on the site of a cation, with the host changing"], "method": "Plane-wave PAW DFT in our DFT code, on a free-standing monolayer that repeats only in its plane, with no symmetry and no vibrations. r²SCAN+rVV10 made 61 rough relaxations in a cell of 36 sites at one k-point, from different sites, remade bonds, random moves and net spins, and from the lowest neutral shapes among 120 relaxations in the learned potential PET-MAD and in another. r²SCAN+rVV10 relaxed the lowest few at each charge in the main cell of 75 sites at Γ, and HSE06, which has no dispersion here, relaxed the lowest few of those, and each charge's shape at the next. r²SCAN+rVV10 also tried HSE06's lowest. rev-vdW-DF2 relaxed only r²SCAN+rVV10's lowest, or failing that HSE06's. Each of these three functionals has its own lattice, which is held. Forces were brought under 0.025 eV/Å. The charges from −2 to +2 were tried. The screened hybrid is a single point on HSE06's structure. It is r²SCAN with a share of exact exchange that follows the sheet's calculated screening, from 6% at short range to 100% at long range. Spin–orbit coupling is only in the values that name it, which are single points with any moment along the normal. Each listed charge's lowest state in the main cell was tested by our DFT code's search for lower electronic states. A charged cell is corrected to a lone defect by our own form of the dielectric-slab correction (after Komsa and others, Phys. Rev. X 4, 031044), with r²SCAN+rVV10's static polarisabilities and the far atoms' potentials.", "lab_check_and_known_error": "This kind missed its lab check for levels, sites and ionisation energies, and passed it for the type of doping. The levels were measured by tunnelling in Mo and W dichalcogenides on substrates, while these sheets are free, and are themselves uncertain by 0.1 to 0.35 eV. With spin–orbit shifts added, HSE06's one-electron levels missed 21 measured depths by 0.30 eV on average (14% of the gap, against a mark of 10%), mostly by being shallower, and ordered 87% of clearly different pairs rightly. Its charge transition levels missed 12 by 0.29 eV (15%), the screened hybrid's by 0.27 (14%), and both ordered only 55% rightly. HSE06 had the measured type of doping in 24 of 26 cases, and the site, shape or spin in 10 of 14, some of them measured on thicker crystals, and two hosts' ionisation energies missed by 3% on average. Before doubtful measurements were set aside those were 25 of 29, 10 of 15 and, for three hosts, 6%. No formation energy was checked against a measurement. In r²SCAN+rVV10, and mostly in Mo and W dichalcogenides, a cell about twice as large moved formation energies and levels by 0.02 eV on average (under 1% of the mean energy or gap), though a shallow carrier's can move by 0.2. In that functional VASP repeated 49 formation energies to 0.02 eV on average (0.7% of their mean size), and 99 levels to under 0.01 eV (0.3% of the gap). In 59 cases from across this kind, a search with three times the starts found an HSE06 state that was over 0.1 eV lower (4% of a typical gap) at 10 of 195 charges, by up to 0.85 eV, though at none in a Mo or W dichalcogenide.", "definitions": "A defect counts as named while its guests stay near their sites and no other atom leaves its own by most of a bond. Other defects of the same atoms, such as swaps, weren't searched in full. Charge transition levels are thermodynamic, between the lowest shapes and spins found at each charge, and include the weakly screened energy of charging a sheet in vacuum. Of the band gaps, only the screened hybrid's and G₀W₀'s have that energy too, so a level just beyond another method's edge (a negative depth) can be inside a free sheet's gap. The screened hybrid's depths can be a few tenths of an eV too large, as its gap is mostly wider than G₀W₀'s and lacks spin–orbit coupling. A substrate or a dielectric would narrow the gap, and make donors and acceptors shallower. A carrier spreads over the cell if its mean weight on the outer half of the atoms is over 60% of that on all. A charge that is only such a carrier isn't counted, and a method that doesn't hold a charge has no value for its levels. A defect that is positive at mid-gap acts as a donor, and one that is negative as an acceptor, while a neutral one may still be a deep trap. There two charges are given where a level lies within 0.1 eV, and a neutral defect's spread carrier counts as given up. The screening length is 2π times the in-plane polarisability. One-electron levels are Kohn–Sham eigenvalues above that method's valence band, aligned by the far atoms with no charge correction. They're among the ten bands on either side of the last filled one, less those that spread over the cell. Without spin or spin–orbit coupling each holds two electrons. HSE06's solid reservoirs have r²SCAN+rVV10's cells, which are scaled to its own minimum unless they hold layers, chains or molecules. In a limit that is rich in one of the host's elements, the monolayer sets the other's, and no further compound is considered. A method in which the monolayer is unstable against its elements has no such limits. Heights count from the bent sheet, and nearest atoms are in Å from the defect's middle, with z along the normal. Moments are Hirshfeld's. A small v is a vacancy.", "notes": ["HSE06 suits metals poorly, so its formation energies that rest on metallic Pt are less sure, though the levels don't rest on that. In HSE06, r²SCAN+rVV10 and rev-vdW-DF2 that metal has a cohesion of about 4.9, 6.1 and 5.9 eV an atom.", "HSE06 suits metals poorly, so its formation energies that rest on metallic Pd are less sure, though the levels don't rest on that. In HSE06, r²SCAN+rVV10 and rev-vdW-DF2 that metal has a cohesion of about 3.0, 4.4 and 4.0 eV an atom.", "At the charge +2, r²SCAN+rVV10 didn't hold a further hole at the defect.", "At the charge +1, r²SCAN+rVV10 didn't hold a further hole at the defect.", "In HSE06 the level to the charge -2 lies well inside the conduction band, and isn't listed.", "In HSE06 the charge -1 is stable over less than 0.15 eV, which is within the method's error."], "host_values": {"lattice_constants_Å": {"HSE06": [3.692], "r²SCAN+rVV10": [3.684], "rev-vdW-DF2": [3.719]}, "bonds_in_HSE06_Å": {"Pt–Se": [2.5]}, "band_gap_eV": {"HSE06": 1.98, "screened hybrid": 2.47, "r²SCAN+rVV10": 1.57, "rev-vdW-DF2": 1.3, "r²SCAN+rVV10 with spin–orbit coupling": 1.4, "G₀W₀ from r²SCAN, on HSE06's structure": 2.35}, "valence_band_from_the_vacuum_eV": {"HSE06": -6.13, "screened hybrid": -6.44, "r²SCAN+rVV10": -5.95, "rev-vdW-DF2": -5.86, "r²SCAN+rVV10 with spin–orbit coupling": -5.75}, "static_screening_length_in_r²SCAN+rVV10_Å": 45.9, "formation_energy_eV_per_formula_unit": {"HSE06": -1.55, "r²SCAN+rVV10": -1.06, "rev-vdW-DF2": -0.88}}, "formation_energy_when_neutral_eV": {"from fcc Pd and fcc Pt": {"HSE06": 0.63, "r²SCAN+rVV10": 0.47, "rev-vdW-DF2": 0.39}, "on the two limits": "They are lower bounds, since a guest's own compounds with the host's elements may form first, which can raise them by several eV.", "Pt-rich, with Pd from fcc Pd": {"HSE06": 0.63, "r²SCAN+rVV10": 0.47, "rev-vdW-DF2": 0.39}, "Se-rich, with Pd from fcc Pd": {"HSE06": -0.93, "r²SCAN+rVV10": -0.59, "rev-vdW-DF2": -0.49}}, "charge_with_the_Fermi_level_at_mid_gap": {"HSE06": "0", "screened hybrid": "0", "r²SCAN+rVV10": "0", "rev-vdW-DF2": "0"}, "charges_stable_within_the_gap": {"HSE06": [0, -1], "screened hybrid": [0, -1]}, "charge_transition_levels": [{"transition": "(0/-1)", "from_the_vacuum_eV": {"HSE06": -4.26, "screened hybrid": -4.27, "r²SCAN+rVV10": -4.25, "rev-vdW-DF2": -4.31, "r²SCAN+rVV10 with spin–orbit coupling": -4.25}, "above_the_valence_band_eV": {"HSE06": 1.88, "screened hybrid": 2.17, "r²SCAN+rVV10": 1.7, "rev-vdW-DF2": 1.56, "r²SCAN+rVV10 with spin–orbit coupling": 1.5}, "below_the_conduction_band_eV": {"HSE06": 0.1, "screened hybrid": 0.3, "r²SCAN+rVV10": -0.13, "rev-vdW-DF2": -0.25, "r²SCAN+rVV10 with spin–orbit coupling": -0.11}}], "agreement_of_the_methods": "HSE06, r²SCAN+rVV10 and rev-vdW-DF2 agree on the sign of the formation energy from the elements, and span 0.24 eV, or 38% of the largest. HSE06, screened hybrid, r²SCAN+rVV10 and rev-vdW-DF2 agree on its charge at mid-gap. From the vacuum, the 4 functionals' (0/-1) levels span 0.06 eV, or 3% of HSE06's gap.", "states": [{"charge": 0, "method": "HSE06", "net_spin_μB": 0, "structure": "One Pd lies on a site of Pt, with 6 Se at 2.50 Å.", "Bader_charges_e": ["Pd +0.27"], "one_electron_levels_in_the_gap_eV": {"HSE06": ["1.86 (×2): empty, 63% on Se, 20% on Pt, 17% on Pd"], "r²SCAN+rVV10 with spin–orbit coupling": ["1.24 (×4): empty"]}, "nearest_atoms": ["Pd 0.00 0.00 0.00", "Se 0.00 2.13 1.30", "Se 1.84 -1.06 1.30", "Se -1.85 -1.07 1.30", "Se 0.00 -2.13 -1.30", "Se 1.85 1.07 -1.30", "Se -1.85 1.07 -1.30", "Pt -1.85 3.20 0.00", "Pt 1.84 -3.20 0.00", "Pt 3.69 0.00 0.00", "Pt 1.84 3.20 0.00", "Pt -1.85 -3.20 0.00", "Pt -3.69 0.00 0.00"]}, {"charge": -1, "method": "HSE06", "net_spin_μB": 1, "structure": "One Pd lies on a site of Pt, with 6 Se at 2.49 (×4) and 2.69 (×2) Å.", "largest_moments_μB": ["Pd 0.36", "Se 0.20", "Se 0.20"], "Bader_charges_e": ["Pd +0.29"], "one_electron_levels_in_the_gap_eV": {"HSE06": ["0.15: up, filled, 87% on Se, 11% on Pt", "1.09: up, filled, 69% on Se, 22% on Pd, 10% on Pt", "0.02: down, filled, 90% on Se, 7% on Pt", "0.32: down, filled, 84% on Se, 12% on Pt"], "r²SCAN+rVV10 with spin–orbit coupling": ["0.12: filled", "0.18: filled", "1.06: filled"]}, "charge_correction_eV": 0.76, "nearest_atoms": ["Pd 0.00 0.00 0.00", "Se -1.87 -1.04 1.27", "Se -0.03 2.14 1.27", "Se 1.87 1.04 -1.28", "Se 0.03 -2.14 -1.28", "Se 1.98 -1.15 1.41", "Se -1.99 1.15 -1.41", "Pt 1.84 3.19 0.00", "Pt -1.84 -3.19 0.00", "Pt -1.86 3.20 -0.03", "Pt 1.86 -3.20 0.03", "Pt 3.70 -0.01 0.03", "Pt -3.70 0.01 -0.03"]}], "run_times": ["r²SCAN+rVV10 single point in our DFT code (36 atoms): 16 s on 4 vCPUs (AMD EPYC).", "r²SCAN+rVV10 rough relaxations of the search, up to eight in turn, in our DFT code, 15 runs (36 atoms): 24 to 958 s each on 4 vCPUs (AMD EPYC, Intel Xeon).", "relaxations with a learned potential, and not DFT (36 atoms): 8 s on one shared H100.", "relaxations with the learned potential PET-MAD, and not DFT (36 atoms): 89 s on 16 vCPUs (AMD EPYC).", "r²SCAN+rVV10 single point in our DFT code, 5 runs (75 atoms): 33 to 64 s each on 16 vCPUs (AMD EPYC).", "r²SCAN+rVV10 relaxation in our DFT code, 7 runs (75 atoms): 44 to 218 s each on 16 vCPUs (AMD EPYC, Intel Xeon).", "HSE06 single point in our DFT code (75 atoms): 15 s on one H200.", "HSE06 relaxation in our DFT code, 4 runs (75 atoms): 11 to 18 s each on one H200.", "HSE06 relaxation in our DFT code, 3 runs (75 atoms): 130 to 207 s each on 16 vCPUs (AMD EPYC).", "HSE06 search for a lower electronic state in our DFT code, 2 runs (75 atoms): 28 to 36 s each on one H200.", "r²SCAN+rVV10 search for a lower electronic state in our DFT code, 4 runs (75 atoms): 133 to 433 s each on 16 vCPUs (AMD EPYC, Intel Xeon).", "screened hybrid single point in our DFT code (75 atoms): 23 s on one H200.", "screened hybrid single point with a search for a lower electronic state in our DFT code (75 atoms): 37 s on one H100.", "rev-vdW-DF2 single point in our DFT code (75 atoms): 21 s on 16 vCPUs (AMD EPYC).", "rev-vdW-DF2 relaxation with a search for a lower electronic state in our DFT code, 3 runs (75 atoms): 26 to 111 s each on 16 vCPUs (AMD EPYC).", "r²SCAN+rVV10 spin–orbit single point in our DFT code (75 atoms): 12 s on one H100.", "r²SCAN+rVV10 spin–orbit single point with a search for a lower electronic state in our DFT code (75 atoms): 17 s on one H200.", "screened hybrid single point with a search for a lower electronic state in our DFT code (75 atoms): 80 s on one H200.", "r²SCAN+rVV10 spin–orbit single point with a search for a lower electronic state in our DFT code (75 atoms): 28 s on one H100.", "HSE06 search for a lower electronic state in our DFT code (75 atoms): 937 s on 32 vCPUs (Intel Xeon).", "screened hybrid single point with a search for a lower electronic state in our DFT code (75 atoms): 802 s on 32 vCPUs (AMD EPYC).", "r²SCAN+rVV10 spin–orbit single point with a search for a lower electronic state in our DFT code (75 atoms): 545 s on 32 vCPUs (AMD EPYC)."]}